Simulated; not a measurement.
{"formula": "SrFe12O19", "space_group": "P6_3/mmc", "property": "a calculation that gave no result", "of": "relaxed structure and ground state", "method": {"name": "vdW-DF2", "program": "VASP 6.6.1", "in_general": "The crystal is relaxed with density functional theory in VASP, a plane-wave PAW code, using vdW-DF2, a nonlocal van der Waals functional, with spin. DFT starts from a learned potential's guess (PET-MAD or PET-OMat) where that lies near the starting structure, and from the starting structure too where the guess goes far. A few collinear magnetic orders are tried wherever a moment survives, and the relaxation keeps the starting symmetry unless such an order lowers it. All this is at 0 K, for perfectly ordered crystals, without zero-point energy, spin–orbit coupling or a Hubbard U. VASP gives the energies, forces and stresses, and our own optimiser moves the atoms and the cell, with the stress corrected for the finite cutoff."}, "notes": ["Its times may leave out other runs that it had begun."], "structure": {"relaxed_in": null, "starting_structure": "a measured one from the Crystallography Open Database", "before_relaxation": {"space_group": "P6_3/mmc", "cell": {"a": 5.886, "c": 23.054}, "sites": [["Sr", "2c", "1/3", "2/3", 0.25], ["Fe", "2a", 0, 0, 0], ["Fe", "2b", 0, 0, 0.25], ["Fe", "4f", "1/3", "2/3", 0.5258], ["Fe", "4f", "1/3", "2/3", 0.6902], ["Fe", "12k", 0.1674, 0.3348, 0.1091], ["O", "4e", 0, 0, 0.1527], ["O", "4f", "1/3", "2/3", 0.0602], ["O", "6h", 0.8185, 0.637, 0.25], ["O", "12k", 0.1596, 0.3192, 0.5553], ["O", "12k", 0.4871, 0.9742, 0.1533]]}}, "notes_on_the_results": {"notes": ["It was stopped before it finished."]}, "run_times": {"this_calculation": ["The learned potential PET-OMat, first guess at the structure, which DFT may not use (64 atoms): 16 s on 4 vCPUs (Intel Xeon).", "VASP, vdW-DF2 single point (64 atoms, 9 k-points, spin-polarised, light settings): 23 min on 32 vCPUs (Intel Xeon).", "The learned potential PET-OMat, finite-difference Hessian to precondition DFT's relaxation (64 atoms): 19 s on 4 vCPUs (AMD EPYC).", "VASP, vdW-DF2 relaxation, unfinished (64 atoms, 50 k-points, spin-polarised): 5.0 h on 32 vCPUs (Intel Xeon).", "Together these used 172 vCPU-hours."]}}